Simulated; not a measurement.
{"formula": "MgZr4Co2In4", "space_group": "P2/m", "property": "orbital make-up of the electronic states", "method": {"name": "r²SCAN, with Löwdin's projections of the states", "program": "our DFT code", "known_error": "In our tests on 61 crystals, our DFT code and VASP agreed within 0.05 eV on a centre and 1 point on a share nine times in ten, but another choice of orbitals often changes a share by 10 to 60% of itself, and typically moves a centre by 0.1 eV, or by 0.3 for an early metal's d and 0.7 for a metal's p."}, "notes": ["Our DFT code projects the states on free atoms' orbitals, made orthogonal by Löwdin's method, and our own script averages over energy, so counts and shares are approximate.", "A shell's centre is the mean energy of the middle 80% of its filled states, over all its element's atoms, and its marks are the means around their 10% and 90% points. Its count includes its share of the bonds, so a formally empty shell has one too.", "Energies are from the Fermi level, and states are counted down to −12 eV, or −17 for Zr 4d, In 5s and In 5p. A shell may have gaps between its marks, so its centre is a mean and needn't be a level. Weight in a distant band can pull a mark far out, and the centre too.", "Densities of states are of both spins, and are converged to about 5%, except beside narrow peaks and in dips. Those at the Fermi level are averaged over about 0.1 eV, so beside a steep edge they take in its tail.", "The rest of the states lies in shells that aren't named, such as most elements' outer s, or in no orbital, as between the atoms. Most metals' empty p shells aren't projected on, so their neighbours' counts and shares take in part of that weight.", "These states are calculated without spin–orbit coupling, which would split In 5p.", "The remaining notes are on the crystal's structure and ground state.", "r²SCAN puts the magnetic metals Cr, Fe and Co too low in energy beside many of their compounds, so one that has been made can seem unstable, most of all where that element is among its competing phases.", "r²SCAN can give a metal moments that are too large, or that the real one lacks, and can choose the wrong order."], "structure": {"cell": {"a": 7.592, "b": 3.27, "c": 9.023, "beta": 92.75}, "sites": [["Mg", "1a", 0, 0, 0], ["Zr", "2n", 0.2949, 0.5, 0.5628], ["Zr", "2n", 0.328, 0.5, 0.1583], ["Co", "2m", 0.4296, 0, 0.3671], ["In", "2m", 0.0464, 0, 0.3275], ["In", "2m", 0.3328, 0, 0.8613]], "relaxed_in": "r²SCAN", "starting_structure": "a calculated one, made by putting other elements into a structure from the Materials Project or the Crystallography Open Database and relaxing it with the learned potential PET-OMat"}, "values": {"filled_shells": {"Zr 4d": {"electrons_per_atom": 3.2, "centre_eV": -2.01, "lower_mark_eV": -4.6, "upper_mark_eV": -0.4}, "Co 3d": {"electrons_per_atom": 7.8, "centre_eV": -2.21, "lower_mark_eV": -3.4, "upper_mark_eV": -1.0}, "In 5s": {"electrons_per_atom": 1.2, "centre_eV": -5.88, "lower_mark_eV": -8.0, "upper_mark_eV": -2.4}, "In 5p": {"electrons_per_atom": 2.4, "centre_eV": -2.61, "lower_mark_eV": -6.1, "upper_mark_eV": -0.6}}, "states_at_the_fermi_level_per_eV_per_atom": 0.52, "mean_states_per_eV_per_atom_in_ranges_from_the_fermi_level": {"−1.5 to 0 eV": 0.75, "−0.3 to 0 eV": 0.66, "0 to 0.3 eV": 0.48, "0 to 1.5 eV": 0.57}, "shares_at_the_fermi_level_percent": {"Zr 4d": 52, "In 5p": 19, "Co 3d": 14, "In 5s": 2, "the rest": 14}, "states_at_the_fermi_level_per_eV_per_atom_of_its_element": {"Zr 4d": 0.74, "Co 3d": 0.39, "In 5s": 0.026, "In 5p": 0.28}}, "ground_state": {"method": "r²SCAN", "program": "our DFT code", "energy_above_hull_meV_per_atom": 39, "magnetic_order": "ferrimagnetic"}, "notes_on_the_results": {"notes": ["Within 1.5 eV of the Fermi level the density of states, per eV and atom and averaged over about 0.1 eV, is highest (1.00) at the lower end of that range. Within 1.5 eV of the Fermi level it is lowest (0.41) at +0.30 eV."]}, "run_times": {"this_property": ["Our DFT code, r²SCAN single point with density of states, 2 runs (22 atoms, 720-point k-mesh for the density of states, spin-polarised): 15 min (99 k-points) and 22 min (400 k-points) on 16 vCPUs (AMD EPYC)."]}}